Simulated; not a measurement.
{"material": "amorphous Si₂₉In₂₀Te₅₁", "family": "selector and phase-change alloys", "design": {"base": "Te", "second": "In", "second_percent": 20, "third": "Si", "third_percent": 29, "fourth": null, "fourth_percent": 0}, "nominal_atomic_percent": {"In": 20.0, "Si": 29.0, "Te": 51.0}, "method": "One cell of this glass, which learned potentials quenched from the melt and DFT then relaxed. One cell's values scatter about the glass's. The melts were cooled under a load, which was chosen to bring six trial glasses near their measured densities. So fast a quench leaves more disorder than a real glass has, and the composition may really crystallise or unmix. VASP then calculated the cells in r²SCAN+rVV10 at one k-point, without spin. A learned potential proposes how the ions follow a strain or a field, and directions in which it slides are pinned. That can leave one cell's modulus a fifth too high. The moduli are Voigt's averages, an upper bound. Neighbours are counted within 0.4 Å of the sum of their covalent radii but not across four-membered rings, and their means are over the atoms. The mean bond length averages each kind of bond's median. The formation energy is from the elements' crystals and molecules, with no correction. The electrons' responses are plain r²SCAN's. The spectrum is of independent electrons on a finer mesh, with the empty bands raised by HSE06's shift. Tauc's line is fitted where α is 100,000 to 400,000 per cm. The index is at 1550 nm, from that spectrum alone. The index leaves out the defects' absorption, below the Tauc gap or under 0.25 eV in r²SCAN. A nearly gapless cell's index can be a fifth from the others'.", "check_against_measurements": {"summary": "Against measurements on chalcogenide films and glasses, this method's mean error, and its root-mean-square error in a change, were: density 3% low and 4% (32 cases, and 1 with no value); Young's modulus 14% low and 20% (32 cases); index 7% high and 11% (18 cases); dielectric constant κ 4% high and 24% (8 cases, and 2 with no value); Tauc gap 22% low and 29% (27 cases). Over amorphous materials of all sorts, they were 1% high and 2% for 50 bond lengths, and 1% high and 13% for 53 coordination numbers. Between like materials the Tauc gap did no better than predicting no change. There were too few cases to judge dielectric constant κ. No formation energy or thermal conductivity was compared.", "properties": {"density": {"bar": "met", "least_change_taken_as_resolved": "10%"}, "Young's modulus": {"bar": "missed, with an error in a change of 20%, against a bar of 13% and 44% for predicting no change", "least_change_taken_as_resolved": "22%"}, "refractive index": {"bar": "missed, with an error in a change of 11%, against a bar of 3.5% and 22% for predicting no change", "least_change_taken_as_resolved": "13%"}, "mean bond length": {"bar": "missed, with an error in a change of 2.7% among films, against a bar of 2% and 22% for predicting no change", "least_change_taken_as_resolved": "4%"}, "mean coordination number": {"bar": "missed, with an error in a change of 13% (15% among films), against a bar of 10% and 69% for predicting no change", "least_change_taken_as_resolved": "17%"}}, "failed": {"Tauc gap, between like materials": "an error in a change of 29%, against a bar of 9% and 24% for predicting no change"}}, "atoms_in_the_cell": {"In": 20, "Si": 29, "Te": 51}, "density_g_per_cm3": 4.786, "youngs_modulus_gpa": 24.713, "mean_coordination": 2.94, "mean_bond_length_angstrom": 2.648, "formation_energy_ev_per_atom": -0.074, "static_dielectric_constant": 16.485, "refractive_index": 3.613, "tauc_gap_ev": 0.778, "bulk_modulus_gpa": 17.389, "shear_modulus_gpa": 9.783, "electronic_dielectric_constant": 10.888, "hse06_gap_between_levels_at_gamma_ev": 0.837, "failures": [], "structure_from_the_learned_potential": {"cubic_cell_side_angstrom": 14.924, "positions_angstrom": {"In": [[11.078, 13.729, 7.164], [11.839, 13.987, 2.356], [6.93, 11.932, 10.86], [9.905, 11.884, 12.233], [6.168, 0.92, 9.593], [12.615, 13.78, 9.53], [14.148, 2.604, 9.597], [12.191, 2.338, 2.629], [3.005, 11.865, 3.341], [14.303, 9.024, 3.691], [13.825, 11.815, 12.311], [14.153, 13.627, 6.427], [2.362, 1.435, 3.454], [14.907, 0.34, 12.354], [3.67, 13.527, 7.182], [0.756, 10.636, 9.525], [8.37, 12.61, 4.648], [2.744, 0.758, 0.686], [5.903, 1.921, 2.991], [2.01, 9.837, 13.586]], "Si": [[0.101, 8.255, 12.309], [10.423, 9.786, 6.186], [4.802, 2.867, 6.581], [11.547, 2.762, 6.873], [10.04, 4.545, 6.419], [0.613, 3.736, 13.581], [0.36, 12.635, 1.028], [8.497, 5.944, 2.358], [10.193, 7.125, 3.477], [6.267, 6.382, 3.049], [9.032, 8.742, 4.669], [13.755, 3.281, 6.101], [8.154, 3.883, 5.202], [6.485, 5.561, 5.303], [6.396, 7.771, 13.802], [5.981, 5.448, 14.01], [5.504, 6.328, 10.388], [11.848, 7.952, 6.679], [8.59, 13.354, 0.382], [5.52, 4.932, 7.388], [12.815, 6.999, 0.213], [6.258, 14.507, 13.592], [5.68, 8.664, 2.798], [0.099, 6.332, 0.736], [9.168, 5.998, 0.136], [7.747, 12.322, 7.276], [11.32, 6.12, 5.242], [7.165, 5.119, 9.127], [9.097, 5.998, 8.012]], "Te": [[12.126, 14.127, 12.301], [4.84, 5.016, 1.373], [0.318, 0.02, 9.281], [0.095, 11.982, 3.512], [3.378, 3.766, 4.736], [7.902, 3.001, 10.216], [5.472, 11.496, 7.961], [10.658, 0.972, 5.339], [5.679, 8.624, 11.509], [3.978, 9.447, 4.452], [10.552, 11.887, 0.413], [11.239, 11.771, 4.853], [2.888, 12.658, 0.544], [12.484, 7.859, 12.795], [0.181, 3.802, 1.176], [14.42, 14.913, 0.559], [4.513, 4.712, 12.081], [3.637, 1.335, 8.272], [6.374, 12.242, 14.755], [11.08, 7.224, 9.022], [8.433, 14.616, 2.595], [8.414, 14.194, 8.849], [12.849, 10.831, 9.849], [13.46, 3.242, 12.294], [7.557, 7.604, 6.474], [7.816, 10.175, 2.954], [1.42, 6.263, 13.459], [8.745, 14.913, 13.254], [8.853, 8.349, 14.145], [14.078, 10.709, 14.88], [3.842, 6.491, 8.46], [0.807, 7.844, 9.919], [4.196, 14.173, 4.479], [1.44, 7.669, 2.344], [4.835, 14.201, 11.547], [8.141, 4.246, 13.641], [7.061, 1.753, 6.088], [1.637, 12.255, 11.703], [11.835, 8.609, 2.056], [1.564, 11.652, 7.007], [11.454, 4.915, 0.338], [0.3, 4.383, 7.777], [13.346, 4.974, 4.228], [2.341, 2.008, 12.976], [14.257, 8.602, 6.48], [8.78, 3.445, 2.785], [4.782, 8.965, 0.454], [14.644, 1.295, 4.684], [5.512, 1.533, 14.89], [9.217, 10.486, 8.289], [11.415, 2.095, 9.265]]}}, "structure_relaxed_by_dft": {"cubic_cell_side_angstrom": 14.944, "positions_angstrom": {"In": [[11.565, 13.61, 6.863], [11.959, 14.041, 2.458], [7.03, 11.881, 10.926], [10.005, 12.043, 12.296], [6.141, 0.645, 9.522], [12.342, 14.001, 9.523], [14.131, 2.576, 9.687], [12.086, 2.276, 2.696], [2.801, 11.34, 3.381], [14.109, 9.369, 3.636], [13.944, 11.91, 12.101], [14.375, 13.808, 6.445], [2.507, 1.367, 3.57], [0.405, 0.214, 12.514], [3.679, 13.495, 6.998], [0.575, 10.485, 9.225], [8.019, 12.33, 4.499], [2.798, 0.833, 0.818], [5.929, 1.763, 2.986], [2.128, 10.069, 13.548]], "Si": [[0.19, 8.395, 12.269], [10.066, 9.629, 6.047], [4.82, 2.78, 6.588], [11.564, 2.722, 6.921], [10.065, 4.481, 6.46], [0.587, 3.907, 13.707], [0.298, 12.851, 0.932], [8.637, 5.902, 2.317], [10.113, 7.204, 3.562], [6.5, 6.466, 3.099], [8.529, 8.661, 4.541], [13.781, 3.265, 6.164], [8.204, 3.846, 5.208], [6.614, 5.58, 5.38], [6.388, 7.874, 13.886], [6.02, 5.533, 14.13], [5.672, 6.285, 10.426], [11.653, 7.97, 6.699], [8.693, 13.401, 0.434], [5.622, 4.8, 7.424], [12.826, 7.158, 0.266], [6.332, 14.466, 13.555], [5.951, 8.735, 2.811], [0.109, 6.574, 0.851], [9.257, 6.039, 0.093], [7.559, 12.173, 7.201], [11.251, 6.123, 5.28], [7.234, 4.86, 9.226], [9.154, 5.779, 8.187]], "Te": [[12.24, 14.202, 12.327], [4.966, 5.029, 1.499], [0.175, 14.927, 9.137], [14.488, 12.254, 3.321], [3.357, 3.762, 4.823], [7.652, 2.733, 10.531], [5.316, 11.51, 8.139], [10.633, 0.954, 5.394], [5.857, 8.619, 11.489], [4.674, 9.315, 4.818], [10.751, 12.039, 0.45], [10.925, 11.7, 4.82], [2.776, 12.902, 0.423], [12.57, 7.98, 12.859], [0.132, 4.038, 1.268], [14.356, 0.206, 0.644], [4.518, 4.884, 12.196], [3.633, 1.213, 8.24], [6.551, 12.2, 14.709], [11.104, 7.163, 9.086], [8.36, 14.572, 2.693], [8.405, 14.118, 8.596], [12.743, 10.884, 9.77], [13.529, 3.248, 12.382], [7.664, 7.423, 6.845], [7.998, 10.286, 2.43], [1.445, 6.417, 13.6], [8.816, 0.044, 13.314], [8.884, 8.381, 14.15], [14.198, 10.852, 14.698], [3.954, 6.342, 8.537], [0.669, 7.717, 9.88], [4.206, 14.055, 4.335], [1.363, 7.997, 2.473], [4.843, 14.08, 11.564], [8.167, 4.307, 13.631], [7.098, 1.703, 6.063], [1.72, 12.076, 11.285], [11.709, 8.69, 2.086], [1.483, 11.704, 6.731], [11.558, 4.998, 0.314], [0.256, 4.387, 7.865], [13.299, 4.971, 4.312], [2.543, 2.424, 13.365], [14.035, 8.747, 6.392], [8.861, 3.419, 2.785], [4.7, 8.955, 0.532], [14.686, 1.286, 4.663], [5.594, 1.462, 14.884], [9.103, 10.422, 8.241], [11.33, 2.202, 9.356]]}}, "run_times": ["melt and quench on a learned NEP in LAMMPS, and an anneal on PET-MAD-S 1.6, 6 runs (100 atoms): 815 to 931 s each on 4 vCPUs (AMD EPYC, Intel Xeon).", "r²SCAN+rVV10 relaxation in VASP, 6 runs (100 atoms): 736 to 1,547 s each on 16 vCPUs (AMD EPYC, Intel Xeon).", "r²SCAN response to a field in VASP, with no result: 99 s on 16 vCPUs (AMD EPYC).", "r²SCAN+rVV10 elastic constants in VASP, 6 runs (100 atoms): 789 to 2,613 s each on 16 vCPUs (AMD EPYC, Intel Xeon).", "HSE06 levels in VASP, 4 runs (100 atoms): 139 to 210 s each on 16 vCPUs (AMD EPYC, Intel Xeon).", "r²SCAN optical spectrum in VASP, 4 runs (100 atoms): 329 to 522 s each on 16 vCPUs (AMD EPYC, Intel Xeon).", "r²SCAN response to a field in VASP, 3 runs (100 atoms): 1,529 to 2,437 s each on 16 vCPUs (AMD EPYC, Intel Xeon).", "r²SCAN+rVV10 force constants in VASP, 3 runs (100 atoms): 488 to 1,275 s each on 16 vCPUs (AMD EPYC, Intel Xeon)."]}